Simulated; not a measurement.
{"material": "amorphous SiO₂/largely crystalline HfO₂ with an oxide layer of 50% Gd and 50% Nb", "family": "dipole layers between amorphous silica and largely crystalline hafnia", "design": {"dopant": "Nb", "codopant": "Gd", "share": 50}, "added_cations_1e14_per_cm2": {"Gd": 3.63, "Nb": 3.63}, "method": "Learned potentials made this structure. NEP89 quenched the two films, and PET-MAD relaxed them, and then, with every mass set to 25 u, melted the middle of the stack at 5000 K, held it at 3200 K for 4.5 ps, cooled it to 1400 K in 9 ps and then to 100 K, and relaxed it. r²SCAN in VASP at 420 eV (PAW, Γ point, dipole correction) then relaxed it for up to 12 steps, towards 0.12 eV/Å. Atoms tagged 0 stayed where the potentials put them, and those tagged 2 moved as one body. A threshold shift is the vacuum step of a blank, which is the same stack with a layer of HfO₂, less this stack's. The learned potential is poor for open 4f shells, so it melted Y in place of Gd, and only the DFT relaxation tells the two apart. There Gd is trivalent, with its 4f electrons held in the core, so their levels are left out of the gap. Our DFT code has no PAW file of Eu, Gd or Yb with 4f in the core, so VASP calculated these cells. The undoped ones are our DFT code's.", "check_against_measurements": "This method missed its check: for six elements, differences between mean shifts were 0.32 V off, where 0.25 was allowed and predicting no change gives 0.44. That supports a large change's direction, and not its size. The other quantities are unchecked. Measured with Gd alone, in other stacks: about −0.35 V from a cap of unknown dose, though +0.11 V without the gate's silicon overlayer (Caraveo-Frescas et al., Applied Physics Letters, 2012). No measured shift was compared for Nb.", "limits": "There is no silicon channel, gate metal or fixed charge, and the layer was put at the interface by hand. The potentials have no explicit long-range electrostatics. PET-MAD's energies favour large dipoles more than r²SCAN's do, so it probably exaggerates differences between layers. The slab's free faces can set its gap. The melt's height is fixed by an assumed volume for each oxide, which the added thickness mostly repeats.", "note": "This is one small glass. Its step scatters from glass to glass by 0.6 to 1.2 V, depending on the layer, so only the mean of many is a prediction. A state's shares are of its weight inside VASP's PAW spheres, and another division would give other shares.", "zero_of_the_shifts": "The blank only adds HfO₂ to HfO₂, which should shift nothing, yet its vacuum step lies 0.26 ± 0.05 V from that of the stack with no layer, for an unknown cause. So the zero of these shifts is unsure by about that much, and those from the blank were mostly more negative than the measured ones. This layer's mean shift is negative from the blank and positive from the stack with no layer, so the calculation doesn't show which way it moves a threshold.", "threshold_shift_of_all_cells_V": {"mean": -0.213, "standard_error": 0.074, "cells": 127, "mean_from_the_stack_with_no_layer": 0.05}, "r2SCAN": {"vacuum_step_hafnia_less_silica_eV": -0.931, "slab_gap_eV": 2.912, "highest_filled_state_shares": {"O": 0.95, "Si": 0.0, "Hf": 0.05, "Nb": 0.0, "Gd": 0.0}, "lowest_empty_state_shares": {"O": 0.14, "Si": 0.0, "Hf": 0.04, "Nb": 0.82, "Gd": 0.01}, "threshold_shift_V": -0.714, "largest_force_left_eV_per_angstrom": 0.131, "dopants": {"Gd": {"effective_coordination_number": 4.75, "oxygen_bond_angstrom": 2.253, "share_of_its_oxygens_on_Si": 0.32, "share_of_its_oxygens_on_Hf": 0.53}, "Nb": {"effective_coordination_number": 4.46, "oxygen_bond_angstrom": 1.919, "share_of_its_oxygens_on_Si": 0.12, "share_of_its_oxygens_on_Hf": 0.44}}, "Si_O_Si_bridges": 43, "oxygens_on_one_Si": 10, "O_O_bonds": 0}, "structure_from_the_learned_potentials": {"cell_angstrom": [10.5, 10.5, 29.0], "elements": "O Si Si O O Si Si O O Si O O Si O O O O O Si O O O O O O O O O Si O O Si O O O Si Si O O O Si O O O Si O O Si O O Si Si Si O Si O O O O Si O O Si Si Si O Si Si O O O O O O Hf O Hf Hf O O O O Hf Hf O Hf O O O O O O Hf Hf O O Hf Hf O O Hf O O Hf Hf O O O O Hf Hf O O Hf O O Hf O O O O O Hf O O Hf O Hf O Hf O O O O Hf O O O Hf O O O O Hf O Nb O O O O O Nb Gd O O O Gd O Gd O Nb O O O O O Gd Nb", "tags": "011101000001011010001111010101010000000011110111101000111001010111011001112211222121221112221211221122122221111211211122121212111222221211221121111111111111111111111111", "positions_angstrom": [[0.079, 10.281, 7.375], [7.722, 2.921, 11.446], [7.898, 5.513, 10.246], [0.852, 3.41, 9.469], [1.404, 2.57, 7.171], [6.554, 3.347, 8.791], [5.028, 10.358, 6.739], [2.867, 2.865, 5.061], [10.083, 4.404, 7.395], [9.795, 4.608, 5.783], [2.537, 8.238, 8.143], [7.543, 2.582, 9.839], [1.362, 2.436, 5.55], [9.049, 9.174, 11.578], [4.615, 0.673, 10.753], [9.0, 10.304, 5.216], [7.63, 7.132, 10.415], [5.268, 10.115, 8.318], [1.043, 3.939, 7.971], [8.203, 4.44, 5.432], [8.657, 9.218, 9.009], [7.457, 4.577, 11.528], [9.161, 2.474, 11.948], [0.641, 8.749, 9.999], [4.459, 1.349, 6.436], [8.797, 7.606, 16.78], [0.972, 0.906, 5.159], [4.394, 8.523, 10.3], [0.024, 10.211, 5.738], [1.266, 4.647, 11.728], [4.045, 9.175, 6.206], [3.937, 2.038, 10.129], [6.815, 3.069, 7.215], [0.403, 8.743, 5.216], [2.076, 5.134, 7.576], [9.358, 0.05, 8.427], [3.682, 5.298, 7.798], [0.218, 3.483, 5.023], [10.279, 6.094, 5.333], [7.656, 1.917, 5.096], [1.967, 3.203, 12.059], [10.464, 6.965, 11.859], [6.744, 1.985, 12.371], [2.562, 1.502, 9.395], [0.621, 7.326, 5.956], [4.009, 5.374, 9.35], [3.483, 3.013, 11.388], [5.181, 9.837, 9.937], [6.683, 9.666, 10.611], [2.228, 7.192, 5.746], [0.114, 8.556, 11.553], [4.264, 2.882, 5.907], [7.805, 0.562, 5.961], [8.265, 0.832, 7.506], [8.767, 3.609, 15.336], [5.083, 2.781, 9.271], [6.966, 4.944, 9.031], [6.435, 10.212, 5.957], [4.238, 3.925, 7.164], [0.391, 5.723, 10.893], [4.31, 6.599, 7.044], [1.386, 6.378, 9.767], [3.308, 7.849, 6.755], [1.011, 1.828, 9.892], [1.164, 7.72, 8.828], [10.197, 0.951, 9.521], [7.058, 3.302, 5.644], [7.966, 8.732, 10.391], [5.724, 5.69, 15.48], [5.545, 3.432, 5.028], [0.199, 7.421, 7.541], [9.508, 5.3, 10.146], [8.821, 9.012, 19.043], [1.128, 7.12, 18.617], [4.158, 3.786, 22.451], [0.276, 3.789, 23.926], [5.296, 1.948, 19.695], [0.283, 7.59, 16.816], [5.574, 5.541, 21.969], [3.044, 5.536, 22.163], [2.718, 0.285, 23.974], [2.813, 7.266, 12.629], [6.822, 2.035, 23.552], [0.464, 5.454, 19.757], [8.295, 5.537, 22.164], [6.823, 9.035, 23.552], [0.4, 9.488, 17.29], [3.508, 9.993, 13.82], [4.188, 0.333, 20.369], [7.967, 7.285, 23.976], [5.527, 3.789, 23.924], [5.571, 2.039, 21.966], [8.273, 7.106, 18.79], [1.573, 9.034, 23.553], [4.583, 3.818, 20.306], [10.222, 4.315, 15.577], [1.573, 5.535, 23.554], [4.16, 7.286, 22.453], [1.285, 1.603, 16.082], [9.461, 9.869, 14.802], [1.573, 2.035, 23.552], [0.277, 0.289, 23.925], [5.6, 6.17, 12.62], [9.41, 3.786, 22.452], [9.409, 7.288, 22.452], [0.276, 7.291, 23.928], [0.322, 2.04, 21.968], [9.686, 1.868, 18.111], [9.581, 0.508, 20.362], [8.403, 3.743, 18.584], [5.295, 5.656, 19.787], [3.045, 9.035, 22.164], [4.683, 5.756, 17.825], [4.848, 3.873, 16.403], [7.968, 0.285, 23.974], [1.612, 0.522, 19.494], [0.569, 2.065, 19.84], [1.514, 3.809, 19.434], [2.718, 7.283, 23.976], [3.044, 2.038, 22.163], [9.616, 5.448, 18.226], [8.294, 9.037, 22.164], [10.119, 0.622, 16.352], [2.719, 3.785, 23.977], [9.556, 7.013, 20.357], [9.408, 0.287, 22.451], [1.074, 7.758, 15.059], [8.163, 0.388, 18.883], [9.588, 3.795, 20.292], [4.158, 0.287, 22.451], [5.526, 0.29, 23.924], [0.324, 5.541, 21.969], [8.295, 2.037, 22.162], [5.526, 7.289, 23.927], [4.988, 9.035, 19.776], [0.323, 9.039, 21.968], [2.948, 4.308, 16.269], [0.953, 9.324, 12.665], [6.823, 5.535, 23.553], [5.573, 9.039, 21.969], [4.129, 7.223, 20.386], [4.977, 2.645, 14.91], [7.969, 3.785, 23.976], [1.488, 3.4, 15.435], [6.861, 10.31, 14.233], [2.396, 8.514, 13.848], [7.67, 7.53, 14.222], [7.809, 3.654, 16.651], [6.262, 10.468, 19.117], [3.999, 8.614, 18.041], [1.155, 1.908, 11.505], [6.776, 5.915, 13.973], [0.522, 9.204, 19.684], [9.124, 2.04, 14.957], [7.949, 4.402, 14.167], [3.611, 7.648, 15.361], [5.062, 1.098, 13.518], [4.947, 2.615, 17.889], [8.676, 0.778, 13.132], [7.289, 2.277, 19.431], [7.735, 9.142, 15.442], [8.131, 10.484, 16.871], [7.178, 5.191, 19.197], [6.388, 7.58, 19.283], [2.136, 3.095, 13.626], [6.224, 8.421, 16.391], [4.127, 6.601, 11.043], [4.674, 7.431, 16.796]]}, "structure_after_r2SCAN": {"cell_angstrom": [10.5, 10.5, 29.0], "elements": "O Si Si O O Si Si O O Si O O Si O O O O O Si O O O O O O O O O Si O O Si O O O Si Si O O O Si O O O Si O O Si O O Si Si Si O Si O O O O Si O O Si Si Si O Si Si O O O O O O Hf O Hf Hf O O O O Hf Hf O Hf O O O O O O Hf Hf O O Hf Hf O O Hf O O Hf Hf O O O O Hf Hf O O Hf O O Hf O O O O O Hf O O Hf O Hf O Hf O O O O Hf O O O Hf O O O O Hf O Nb O O O O O Nb Gd O O O Gd O Gd O Nb O O O O O Gd Nb", "tags": "011101000001011010001111010101010000000011110111101000111001010111011001112211222121221112221211221122122221111211211122121212111222221211221121111111111111111111111111", "positions_angstrom": [[0.079, 10.281, 7.375], [7.694, 2.968, 11.455], [7.901, 5.527, 10.222], [0.834, 3.421, 9.467], [1.404, 2.57, 7.171], [6.563, 3.352, 8.794], [5.028, 10.358, 6.739], [2.867, 2.865, 5.061], [10.083, 4.404, 7.395], [9.795, 4.608, 5.783], [2.537, 8.238, 8.143], [7.545, 2.586, 9.847], [1.362, 2.436, 5.55], [8.997, 9.168, 11.562], [4.592, 0.665, 10.729], [9.0, 10.304, 5.216], [7.616, 7.14, 10.375], [5.268, 10.115, 8.318], [1.043, 3.939, 7.971], [8.203, 4.44, 5.432], [8.647, 9.218, 8.99], [7.439, 4.611, 11.491], [9.125, 2.518, 11.99], [0.619, 8.762, 9.999], [4.459, 1.349, 6.436], [8.58, 7.763, 16.815], [0.972, 0.906, 5.159], [4.367, 8.51, 10.293], [0.024, 10.211, 5.738], [1.307, 4.682, 11.714], [4.045, 9.175, 6.206], [3.938, 2.046, 10.136], [6.815, 3.069, 7.215], [0.403, 8.743, 5.216], [2.076, 5.134, 7.576], [9.358, 0.05, 8.427], [3.682, 5.298, 7.798], [0.218, 3.483, 5.023], [10.279, 6.094, 5.333], [7.656, 1.917, 5.096], [1.949, 3.215, 12.079], [10.473, 6.998, 11.876], [6.681, 2.064, 12.368], [2.554, 1.536, 9.402], [0.621, 7.326, 5.956], [4.003, 5.365, 9.348], [3.479, 2.982, 11.436], [5.154, 9.826, 9.932], [6.657, 9.664, 10.588], [2.228, 7.192, 5.746], [0.071, 8.595, 11.559], [4.264, 2.882, 5.907], [7.805, 0.562, 5.961], [8.265, 0.832, 7.506], [8.59, 3.718, 15.396], [5.085, 2.797, 9.285], [6.998, 4.945, 8.99], [6.435, 10.212, 5.957], [4.238, 3.925, 7.164], [0.396, 5.758, 10.907], [4.31, 6.599, 7.044], [1.402, 6.407, 9.782], [3.308, 7.849, 6.755], [0.998, 1.843, 9.898], [1.159, 7.739, 8.833], [10.196, 0.951, 9.52], [7.058, 3.302, 5.644], [7.937, 8.735, 10.365], [5.568, 5.797, 15.679], [5.545, 3.432, 5.028], [0.199, 7.421, 7.541], [9.521, 5.334, 10.151], [8.426, 9.174, 19.06], [0.743, 7.269, 18.711], [3.715, 3.962, 22.515], [-0.167, 3.965, 23.99], [4.944, 2.112, 19.79], [0.053, 7.806, 16.886], [5.13, 5.717, 22.032], [2.6, 5.712, 22.227], [2.275, 0.461, 24.038], [2.707, 7.382, 12.674], [6.378, 2.211, 23.616], [0.03, 5.626, 19.847], [7.852, 5.712, 22.228], [6.379, 9.211, 23.616], [0.109, 9.68, 17.407], [3.379, 10.153, 13.888], [3.811, 0.5, 20.436], [7.524, 7.46, 24.04], [5.084, 3.965, 23.988], [5.128, 2.215, 22.03], [7.901, 7.278, 18.801], [1.13, 9.21, 23.617], [4.198, 3.98, 20.379], [10.06, 4.395, 15.634], [1.129, 5.711, 23.618], [3.716, 7.462, 22.517], [1.04, 1.719, 16.134], [9.291, 9.982, 14.947], [1.129, 2.211, 23.616], [-0.167, 0.465, 23.989], [5.435, 6.048, 12.694], [8.966, 3.962, 22.516], [8.965, 7.464, 22.516], [-0.167, 7.466, 23.992], [-0.122, 2.216, 22.032], [9.353, 2.034, 18.192], [9.159, 0.672, 20.433], [8.021, 3.913, 18.652], [4.917, 5.811, 19.874], [2.602, 9.211, 22.228], [4.287, 5.885, 17.928], [4.619, 4.021, 16.49], [7.525, 0.461, 24.038], [1.208, 0.727, 19.617], [0.15, 2.25, 19.939], [1.088, 3.994, 19.568], [2.274, 7.459, 24.04], [2.601, 2.214, 22.227], [9.214, 5.598, 18.309], [7.851, 9.213, 22.228], [9.854, 0.805, 16.477], [2.275, 3.961, 24.041], [9.105, 7.172, 20.416], [8.965, 0.463, 22.514], [0.941, 7.967, 15.177], [7.788, 0.561, 18.932], [9.16, 3.971, 20.37], [3.714, 0.463, 22.515], [5.083, 0.466, 23.988], [-0.12, 5.716, 22.033], [7.851, 2.213, 22.226], [5.082, 7.465, 23.991], [4.631, 9.21, 19.868], [-0.12, 9.215, 22.032], [2.729, 4.397, 16.262], [0.831, 9.431, 12.676], [6.38, 5.711, 23.617], [5.13, 9.215, 22.033], [3.762, 7.4, 20.46], [4.879, 2.858, 14.971], [7.525, 3.961, 24.04], [1.303, 3.472, 15.426], [6.677, 10.434, 14.257], [2.285, 8.641, 13.918], [7.408, 7.674, 14.259], [7.601, 3.777, 16.687], [5.916, 10.632, 19.252], [3.661, 8.827, 18.111], [1.128, 1.935, 11.51], [6.581, 5.995, 14.115], [0.134, 9.374, 19.784], [8.918, 2.146, 15.007], [7.831, 4.534, 14.201], [3.494, 7.752, 15.401], [4.925, 1.288, 13.562], [4.663, 2.771, 17.971], [8.571, 0.8, 13.168], [6.926, 2.439, 19.495], [7.513, 9.273, 15.531], [7.837, 10.698, 16.925], [6.765, 5.348, 19.19], [5.997, 7.73, 19.307], [2.051, 3.116, 13.654], [6.048, 8.544, 16.57], [4.016, 6.588, 11.094], [4.436, 7.589, 16.952]]}, "run_times": ["melt and quench of 2 cells with the learned potential PET-MAD, 64 runs (168 atoms): 2,176 to 6,065 s each on 4 vCPUs (AMD EPYC, Intel Xeon).", "r²SCAN relaxation in VASP, 128 runs (168 atoms): 936 to 8,833 s each on 16 vCPUs (AMD EPYC, Intel Xeon).", "HSE06 single point in VASP, 4 runs (168 atoms): 1,689 to 2,091 s each on 16 vCPUs (AMD EPYC)."]}